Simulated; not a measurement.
{"formula": "Sc2AsP", "space_group": "P4/mmm", "property": "band gap", "method": {"name": "HSE06, without phonons or spin–orbit coupling", "program": "dft", "known_error": "In our tests HSE06 closed several narrow gaps, of up to 0.3 eV, and an optical one of 0.75 eV. A zero can also be false where the real crystal has a lower symmetry."}, "caution": "The crystal's structure or ground state is in some doubt; see the notes after the results.", "values": {"band_gap_eV": 0.0}, "structure": {"cell": {"a": 3.817, "c": 5.398}, "sites": [["Sc", "1a", 0, 0, 0], ["Sc", "1d", 0.5, 0.5, 0.5], ["As", "1b", 0, 0, 0.5], ["P", "1c", 0.5, 0.5, 0]], "relaxed_in": "r²SCAN", "starting_structure": "a calculated one from the Alexandria database"}, "ground_state": {"method": "r²SCAN", "program": "dft", "energy_above_hull_meV_per_atom": 11, "band_gap_eV": 0.0, "magnetic_order": "none"}, "notes_on_the_results": {"notes": ["The remaining notes are on the crystal's structure and ground state.", "Another structure of this formula, one from Alexandria in space group R-3m, lies 7 meV per atom below the crystal."]}, "run_times": {"this_property": ["HSE06 single point with band energies (4 atoms, 245 k-points, bands at 5 k-points): 12 s on 16 vCPUs (AMD EPYC)."]}}